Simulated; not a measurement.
{"formula": "Nb14RuPd", "space_group": "Cmmm", "property": "optical response and colour of a metal", "method": {"name": "r²SCAN", "program": "dft", "known_error": "In our tests on 21 metals, its reflectance near 633 nm missed the measured one by 4 percentage points in the median, but by 19 to 28 in copper, TiN and AuAl₂, and in an earlier test by 38 in VN."}, "notes": ["The spectrum is that of independent particles, without local fields or spin–orbit coupling. The free electrons' damping isn't calculated, but taken as 0.1 eV. The transitions between bands are smeared by 0.1 eV, and their lifetimes, which would smooth peaks and dips, are left out.", "A reflectance is a flat surface's at normal incidence, and the colour is that of its mirror reflection in daylight. They and ε are means over polarisations. The film is free-standing and has that mean ε, and the sunlight is AM1.5G. The sphere is far smaller than the wavelength, and a value for a range is a mean over photon energy.", "The lowest plasmon is taken as the first energy at which ε₁ rises through zero with an ε₂ under 2, or under 5 if that zero is sharp. The strongest peak of energy loss can lie far higher. Over 8 eV ε₁ often grazes zero, so the plasmon can be many eV wide, and another zero could have counted. Its energy hasn't been tested against measurement."], "values": {"unscreened_plasma_energy_of_free_electrons_eV": 5.19, "least_unscreened_plasma_energy_over_polarisations_eV": 4.65, "polarisation_of_plasmon_and_onset": "along a", "lowest_plasmon_eV": 11.02, "interband_onset_eV": null, "reflectance_percent": {"450 nm": 58, "550 nm": 64, "633 nm": 67, "650 nm": 67}, "permittivity_at_633_nm": {"ε1": -11, "ε2": 28}, "interband_ε2": {"0.5 eV": 146, "0.75 eV": 81, "1 eV": 52, "1.25 eV": 41, "1.5 eV": 35, "2 eV": 27, "3 eV": 18, "5 eV": 17}, "plasmonic_quality_−ε1/ε2_at_633_nm": 0.41, "colour_CIELAB": {"L*": 84, "a*": 0, "b*": 5, "C*": 5}, "sunlight_absorbed_by_an_opaque_piece_percent": 30, "daylight_through_a_10_nm_film_percent": 17, "width_of_hyperbolic_range_eV": 0.0, "absorption_of_a_small_sphere_in_water_um2_per_um3": {"400 to 700 nm": 12, "700 to 1350 nm": 3.2}, "mean_interband_ε2_from_800_to_2500_nm": 63}, "structure": {"cell": {"a": 6.566, "b": 9.325, "c": 9.126}, "sites": [["Nb", "2a", 0, 0, 0], ["Nb", "2b", 0.5, 0, 0], ["Nb", "4e", 0.25, 0.25, 0], ["Nb", "4f", 0.25, 0.25, 0.5], ["Nb", "8n", 0, 0.2483, 0.2549], ["Nb", "8o", 0.2571, 0, 0.2563], ["Ru", "2c", 0.5, 0, 0.5], ["Pd", "2d", 0, 0, 0.5]], "relaxed_in": "r²SCAN", "starting_structure": "a calculated one from the Alexandria database"}, "ground_state": {"method": "r²SCAN", "program": "dft", "energy_above_hull_meV_per_atom": 24, "magnetic_order": "none"}, "notes_on_the_results": {"notes": ["The free electrons' plasma energy is 5.19 eV (5.9 along a, 5.0 along b and 4.7 along c). The plasmon is given for light polarised along a, where the crystal conducts best. With the transitions between bands, the lowest plasmon lies at 11.02 eV, where that polarisation's ε₁ rises through zero and ε₂, with the free electrons' part, is 1.6.", "Up to 8 eV, the mean ε₂ of the transitions between bands has a local peak of 19 at 4.6 eV. For light polarised along a, the ε₂ of the transitions between bands is already over 1 at 0.3 eV, the lowest energy that is looked at, so no onset is given. A clear window, in which it stays under 1 just above the plasmon, is looked for only where the plasmon lies under 5 eV.", "At 633 nm, depending on the polarisation, it reflects 69% along a, 64% along b and 68% along c, a contrast of 5 points.", "The absorption of a small sphere of it in water has no strong, clear peak between 0.5 and 5 eV, but rises to 29 μm² per μm³ by 5 eV. The sphere's plasmon needs ε₁ near −3.5 and a small ε₂.", "From 3.90 eV to 4.34 eV, ε₁ is negative for one polarisation and positive for another. But to count as hyperbolic it has to be larger in size than ε₂ in both, and no such range is 0.05 eV wide. Within that stretch it comes nearest at 4.00 eV, where ε is −1.5 + 15i along a, 0.52 + 17i along b and −1.1 + 15i along c."]}, "run_times": {"this_property": ["r²SCAN single point with independent-particle optics (16 atoms, 240 k-points, 120-point k-mesh for the optics, 274 bands, k·p interpolation between the k-points): 92 s on 16 vCPUs (Intel Xeon)."]}}